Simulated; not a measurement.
{"material": "amorphous SiO₂/largely crystalline HfO₂ with an oxide layer of 75% Mo and 25% P", "family": "dipole layers between amorphous silica and largely crystalline hafnia", "design": {"dopant": "Mo", "codopant": "P", "share": 25}, "added_cations_1e14_per_cm2": {"Mo": 5.44, "P": 1.81}, "method": "Learned potentials made this structure. NEP89 quenched the two films, and PET-MAD relaxed them, and then, with every mass set to 25 u, melted the middle of the stack at 5000 K, held it at 3200 K for 4.5 ps, cooled it to 1400 K in 9 ps and then to 100 K, and relaxed it. r²SCAN at 500 eV (PAW, Γ point, dipole correction) then relaxed it for up to 12 steps, towards 0.12 eV/Å. Atoms tagged 0 stayed where the potentials put them, and those tagged 2 moved as one body. The undoped stacks' and crystalline oxides' values were calculated beforehand in the DFT code, with the same PAW files. A threshold shift is the vacuum step of a blank, which is the same stack with a layer of HfO₂, less this stack's. In trials with P alone, no chain of bonds joined the silica to the hafnia in 3 of 16 cells. The shift of such a cell is that of two separate faces with the oxide between them, and not of a bonded gate stack.", "check_against_measurements": "This method missed its check: for six elements, differences between mean shifts were 0.32 V off, where 0.25 was allowed and predicting no change gives 0.44. That supports a large change's direction, and not its size. The other quantities are unchecked. No measured shift was compared for Mo. No measured shift was compared for P.", "limits": "There is no silicon channel, gate metal or fixed charge, and the layer was put at the interface by hand. The potentials have no explicit long-range electrostatics. PET-MAD's energies favour large dipoles more than r²SCAN's do, so it probably exaggerates differences between layers. The slab's free faces can set its gap. The melt's height is fixed by an assumed volume for each oxide, which the added thickness mostly repeats.", "note": "This is one small glass. Its step scatters from glass to glass by 0.6 to 1.2 V, depending on the layer, so only the mean of many is a prediction. A state's shares are as the DFT code divides it among the atoms, and another division would give other shares.", "zero_of_the_shifts": "The blank only adds HfO₂ to HfO₂, which should shift nothing, yet its vacuum step lies 0.26 ± 0.05 V from that of the stack with no layer, for an unknown cause. So the zero of these shifts is unsure by about that much, and those from the blank were mostly more negative than the measured ones. This layer's mean shift is negative from the blank and positive from the stack with no layer, so the calculation doesn't show which way it moves a threshold.", "r2SCAN": {"vacuum_step_hafnia_less_silica_eV": 0.347, "slab_gap_eV": 2.117, "highest_filled_state_shares": {"O": 0.95, "Si": 0.0, "Hf": 0.05, "Mo": 0.0, "P": 0.0}, "lowest_empty_state_shares": {"O": 0.4, "Si": 0.02, "Hf": 0.0, "Mo": 0.57, "P": 0.0}, "threshold_shift_V": -1.642, "largest_force_left_eV_per_angstrom": 0.685, "dopants": {"Mo": {"effective_coordination_number": 3.71, "oxygen_bond_angstrom": 1.769, "share_of_its_oxygens_on_Si": 0.17, "share_of_its_oxygens_on_Hf": 0.26}, "P": {"effective_coordination_number": 3.83, "oxygen_bond_angstrom": 1.529, "share_of_its_oxygens_on_Si": 0.5, "share_of_its_oxygens_on_Hf": 0.12}}, "Si_O_Si_bridges": 44, "oxygens_on_one_Si": 8, "O_O_bonds": 0}, "structure_from_the_learned_potentials": {"cell_angstrom": [10.5, 10.5, 31.0], "elements": "O O Si O O O O Si O O O Si O O O Si O Si Si O O O O O O O Si O Si Si O O O Si O O Si O Si O Si O O O O Si O O Si O Si O O O O Si O O Si O O Si Si O O Si Si O Si Si O O O O Hf O O O O O O O O O Hf Hf O Hf Hf O O Hf O Hf O O O Hf O Hf Hf O O O O O O Hf Hf O O O Hf Hf O O Hf O Hf O O Hf O O O Hf O O O O Hf Hf O Hf O O O Hf O O O O Hf Hf O O O O O O O O O O Mo O P Mo O Mo O Mo O O O O O O O O Mo Mo O O P", "tags": "1000100110000110010010110010011010101111100110011111001110000100111100112212111222122212111221121121212122212211121212112222122111122211211121211111111111111111111111111111111", "positions_angstrom": [[6.363, 9.07, 10.066], [10.329, 9.98, 5.624], [3.38, 1.358, 6.327], [6.757, 5.049, 8.52], [0.681, 9.678, 10.215], [6.169, 8.656, 5.823], [4.841, 9.188, 8.006], [3.458, 9.228, 11.57], [3.673, 5.604, 12.68], [3.032, 5.545, 5.398], [8.821, 7.913, 5.699], [7.364, 7.682, 6.367], [7.902, 3.769, 6.552], [7.955, 7.08, 10.509], [3.738, 1.975, 10.838], [0.332, 0.782, 6.442], [10.494, 8.426, 7.732], [4.35, 2.044, 9.293], [10.331, 9.633, 8.821], [9.469, 2.91, 8.548], [8.237, 5.506, 12.723], [4.723, 3.605, 9.148], [4.57, 5.96, 10.031], [5.609, 0.999, 9.298], [10.488, 4.592, 6.843], [1.016, 7.548, 5.433], [10.191, 3.586, 9.818], [3.54, 8.05, 6.061], [9.413, 3.357, 6.987], [4.416, 6.514, 11.554], [10.157, 9.165, 15.432], [0.295, 0.471, 8.045], [9.005, 4.012, 10.818], [10.304, 8.426, 6.102], [3.34, 7.669, 11.379], [1.853, 0.997, 6.006], [0.608, 9.956, 11.808], [5.888, 6.916, 12.141], [3.62, 2.255, 12.426], [7.668, 2.87, 12.975], [0.676, 2.465, 12.27], [9.912, 2.078, 6.12], [6.963, 6.157, 6.063], [6.534, 4.742, 11.009], [0.714, 4.752, 9.303], [3.625, 4.202, 6.164], [1.872, 6.428, 7.564], [2.131, 9.719, 12.298], [7.682, 8.325, 9.486], [3.788, 9.906, 10.166], [5.651, 4.805, 9.657], [0.645, 2.59, 10.65], [3.558, 1.579, 7.934], [3.666, 2.724, 5.475], [4.778, 3.191, 13.063], [5.198, 9.924, 9.366], [3.724, 0.965, 13.463], [4.324, 0.111, 5.86], [2.386, 6.914, 6.08], [5.187, 4.408, 6.532], [7.48, 7.823, 7.966], [7.219, 6.127, 11.618], [4.714, 9.126, 6.404], [2.556, 3.998, 7.388], [6.175, 0.719, 13.653], [8.737, 3.975, 12.432], [7.312, 1.824, 14.156], [2.164, 2.828, 12.765], [6.7, 4.818, 6.909], [1.29, 4.928, 7.8], [4.729, 7.358, 19.979], [8.822, 9.474, 9.414], [6.415, 5.714, 25.537], [1.165, 8.468, 23.777], [2.931, 3.232, 20.195], [1.157, 5.74, 23.585], [8.224, 1.971, 19.658], [7.237, 10.324, 17.331], [3.183, 4.434, 15.371], [4.669, 8.47, 23.765], [4.668, 0.494, 23.58], [6.416, 0.464, 25.533], [1.152, 2.002, 19.963], [2.913, 5.715, 25.531], [9.918, 9.588, 24.074], [8.164, 1.751, 25.17], [4.66, 2.114, 19.877], [8.164, 7.0, 25.167], [1.16, 0.654, 21.447], [2.742, 8.927, 18.282], [9.856, 1.872, 21.702], [4.665, 1.752, 25.164], [4.664, 3.218, 23.774], [4.688, 0.801, 21.456], [6.454, 7.114, 21.782], [9.915, 8.152, 25.602], [10.331, 3.501, 18.151], [8.134, 0.775, 21.517], [6.413, 8.155, 25.589], [4.692, 5.929, 21.456], [4.665, 7.004, 25.158], [9.737, 9.812, 21.832], [6.413, 2.905, 25.598], [6.406, 4.61, 21.842], [1.161, 3.215, 23.774], [9.912, 5.71, 25.537], [8.171, 8.464, 23.777], [9.737, 8.74, 20.001], [9.91, 4.334, 24.067], [9.912, 2.903, 25.595], [6.464, 9.849, 21.947], [9.93, 4.645, 21.942], [8.196, 5.972, 21.38], [2.912, 4.336, 24.067], [2.971, 4.553, 21.915], [2.918, 8.154, 25.588], [3.072, 8.606, 20.328], [9.918, 0.462, 25.546], [9.996, 3.345, 20.256], [2.019, 6.862, 19.341], [2.913, 2.904, 25.594], [2.918, 9.587, 24.063], [8.171, 0.489, 23.589], [4.666, 5.74, 23.582], [10.137, 7.102, 21.168], [1.163, 1.751, 25.166], [2.92, 0.463, 25.531], [1.286, 5.69, 16.933], [4.629, 9.595, 14.928], [6.47, 1.938, 21.575], [6.318, 3.391, 20.034], [6.415, 4.336, 24.068], [8.162, 3.211, 23.774], [1.162, 7.002, 25.166], [7.972, 9.985, 19.873], [4.711, 9.863, 20.061], [8.162, 5.739, 23.585], [1.26, 5.919, 21.479], [2.551, 7.983, 16.173], [2.963, 9.876, 21.957], [1.161, 0.493, 23.585], [9.902, 10.357, 18.274], [6.422, 9.587, 24.063], [6.351, 8.524, 20.337], [6.705, 2.562, 15.462], [7.765, 8.57, 14.254], [0.989, 2.82, 15.759], [6.544, 3.314, 17.887], [4.647, 4.596, 19.934], [8.56, 2.138, 16.977], [9.992, 9.037, 12.541], [10.178, 3.496, 13.019], [5.35, 8.59, 17.568], [2.913, 1.835, 21.705], [9.125, 9.554, 14.163], [8.581, 0.848, 14.408], [7.494, 3.313, 16.692], [1.236, 3.774, 17.13], [2.887, 7.12, 21.744], [4.34, 4.684, 14.158], [1.194, 4.524, 20.078], [8.402, 0.714, 18.171], [1.157, 9.49, 20.225], [3.989, 0.472, 17.131], [4.802, 9.525, 12.487], [8.058, 7.456, 19.869], [0.254, 0.912, 12.457], [5.673, 5.429, 14.839], [8.205, 4.499, 20.02], [8.154, 4.531, 16.228], [1.583, 7.348, 17.655], [3.977, 9.306, 16.866], [10.495, 7.952, 18.011], [2.65, 3.243, 18.044], [4.854, 10.442, 13.728]]}, "structure_after_r2SCAN": {"cell_angstrom": [10.5, 10.5, 31.0], "elements": "O O Si O O O O Si O O O Si O O O Si O Si Si O O O O O O O Si O Si Si O O O Si O O Si O Si O Si O O O O Si O O Si O Si O O O O Si O O Si O O Si Si O O Si Si O Si Si O O O O Hf O O O O O O O O O Hf Hf O Hf Hf O O Hf O Hf O O O Hf O Hf Hf O O O O O O Hf Hf O O O Hf Hf O O Hf O Hf O O Hf O O O Hf O O O O Hf Hf O Hf O O O Hf O O O O Hf Hf O O O O O O O O O O Mo O P Mo O Mo O Mo O O O O O O O O Mo Mo O O P", "tags": "1000100110000110010010110010011010101111100110011111001110000100111100112212111222122212111221121121212122212211121212112222122111122211211121211111111111111111111111111111111", "positions_angstrom": [[6.372, 9.043, 10.056], [10.329, 9.98, 5.624], [3.38, 1.358, 6.327], [6.757, 5.049, 8.52], [0.7, 9.643, 10.197], [6.169, 8.656, 5.823], [4.841, 9.188, 8.006], [3.52, 9.246, 11.555], [3.87, 5.637, 12.84], [3.032, 5.545, 5.398], [8.821, 7.913, 5.699], [7.364, 7.682, 6.367], [7.902, 3.769, 6.552], [8.032, 7.063, 10.478], [3.778, 1.921, 10.832], [0.332, 0.782, 6.442], [10.494, 8.426, 7.732], [4.366, 2.033, 9.292], [10.331, 9.633, 8.821], [9.469, 2.91, 8.548], [8.355, 5.476, 12.688], [4.723, 3.605, 9.148], [4.599, 5.932, 10.12], [5.624, 0.983, 9.28], [10.488, 4.592, 6.843], [1.016, 7.548, 5.433], [10.222, 3.567, 9.82], [3.54, 8.05, 6.061], [9.413, 3.357, 6.987], [4.521, 6.522, 11.644], [10.282, 8.823, 15.416], [0.295, 0.471, 8.045], [9.044, 3.907, 10.852], [10.304, 8.426, 6.102], [3.439, 7.674, 11.492], [1.853, 0.997, 6.006], [0.663, 9.946, 11.795], [6.023, 6.936, 12.126], [3.713, 2.237, 12.424], [7.829, 2.794, 13.056], [0.783, 2.461, 12.23], [9.912, 2.078, 6.12], [6.963, 6.157, 6.063], [6.604, 4.727, 11.003], [0.693, 4.776, 9.291], [3.625, 4.202, 6.164], [1.872, 6.428, 7.564], [2.199, 9.757, 12.272], [7.702, 8.317, 9.486], [3.772, 9.854, 10.104], [5.671, 4.79, 9.685], [0.76, 2.626, 10.608], [3.558, 1.579, 7.934], [3.666, 2.724, 5.475], [4.928, 3.156, 12.952], [5.212, 9.911, 9.365], [3.844, 0.981, 13.494], [4.324, 0.111, 5.86], [2.386, 6.914, 6.08], [5.187, 4.408, 6.532], [7.48, 7.823, 7.966], [7.324, 6.101, 11.605], [4.714, 9.126, 6.404], [2.556, 3.998, 7.388], [6.304, 0.698, 13.693], [8.846, 3.929, 12.483], [7.541, 1.692, 14.218], [2.263, 2.807, 12.752], [6.7, 4.818, 6.909], [1.29, 4.928, 7.8], [5.675, 7.087, 19.997], [8.818, 9.49, 9.395], [7.35, 5.43, 25.591], [2.099, 8.184, 23.83], [3.849, 2.953, 20.246], [2.091, 5.456, 23.639], [9.077, 1.692, 19.688], [8.262, 9.844, 17.392], [3.881, 4.433, 15.568], [5.603, 8.186, 23.818], [5.602, 0.211, 23.633], [7.35, 0.18, 25.586], [2.085, 1.741, 20.033], [3.847, 5.431, 25.584], [10.852, 9.304, 24.128], [9.098, 1.467, 25.223], [5.573, 1.832, 19.93], [9.098, 6.716, 25.22], [2.094, 0.392, 21.51], [3.627, 8.656, 18.308], [10.766, 1.582, 21.73], [5.599, 1.469, 25.217], [5.598, 2.934, 23.828], [5.615, 0.51, 21.499], [7.354, 6.834, 21.855], [10.849, 7.869, 25.655], [11.126, 3.118, 18.186], [9.058, 0.492, 21.555], [7.347, 7.871, 25.642], [5.605, 5.664, 21.508], [5.599, 6.721, 25.212], [10.685, 9.529, 21.935], [7.347, 2.621, 25.652], [7.335, 4.332, 21.896], [2.095, 2.932, 23.827], [10.846, 5.427, 25.591], [9.105, 8.181, 23.83], [10.699, 8.394, 20.194], [10.844, 4.051, 24.12], [10.846, 2.619, 25.648], [7.419, 9.566, 21.977], [10.865, 4.34, 21.985], [9.108, 5.662, 21.47], [3.846, 4.052, 24.12], [3.862, 4.274, 21.957], [3.853, 7.87, 25.641], [4.006, 8.326, 20.357], [10.853, 0.178, 25.599], [10.898, 3.051, 20.302], [2.782, 6.699, 19.426], [3.847, 2.62, 25.647], [3.852, 9.303, 24.116], [9.105, 0.205, 23.642], [5.6, 5.456, 23.635], [11.041, 6.813, 21.363], [2.098, 1.467, 25.219], [3.854, 0.179, 25.584], [1.931, 5.482, 17.122], [4.703, 9.468, 14.76], [7.39, 1.648, 21.644], [7.235, 3.112, 20.114], [7.349, 4.052, 24.122], [9.096, 2.927, 23.828], [2.096, 6.718, 25.219], [9.044, 9.694, 19.886], [5.666, 9.572, 20.076], [9.097, 5.455, 23.638], [2.187, 5.615, 21.53], [3.045, 7.829, 16.184], [3.899, 9.59, 21.982], [2.095, 0.209, 23.638], [10.915, 10.474, 17.996], [7.356, 9.304, 24.117], [7.308, 8.228, 20.416], [7.066, 2.35, 15.607], [7.861, 8.34, 14.244], [1.853, 2.712, 15.784], [7.302, 3.235, 17.986], [5.551, 4.322, 20.015], [9.104, 1.899, 16.929], [10.095, 8.987, 12.535], [10.32, 3.5, 13.006], [6.07, 8.158, 17.017], [3.846, 1.558, 21.762], [9.233, 9.311, 14.208], [8.759, 0.635, 14.346], [8.086, 3.087, 16.696], [2.039, 3.559, 17.236], [3.82, 6.84, 21.762], [4.768, 4.631, 14.145], [2.086, 4.266, 20.076], [9.299, 0.464, 18.15], [2.067, 9.274, 20.247], [5.041, 0.2, 17.097], [4.918, 9.667, 12.337], [8.999, 7.147, 19.988], [0.309, 0.922, 12.364], [6.252, 5.279, 14.55], [9.127, 4.224, 20.082], [8.716, 4.226, 16.022], [2.283, 7.175, 17.724], [4.666, 9.076, 16.787], [11.233, 7.86, 18.109], [3.489, 3.022, 18.081], [4.974, 10.441, 13.677]]}, "run_times": ["melt and quench of 2 cells with the learned potential PET-MAD, 64 runs (175 atoms): 2,249 to 5,786 s each on 4 vCPUs (AMD EPYC, Intel Xeon).", "r²SCAN relaxation, 127 runs (175 atoms): 171 to 1,363 s each on 16 vCPUs (AMD EPYC, Intel Xeon).", "HSE06 single point, 3 runs (175 atoms): 626 to 751 s each on 16 vCPUs (AMD EPYC).", "r²SCAN relaxation (175 atoms): 1,046 s on 16 vCPUs (Intel Xeon)."]}